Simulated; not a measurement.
{"formula": "BiSb3Te6", "space_group": "Cm", "property": "point defect", "of": {"defect": "F on Te's site", "site": ["Te", "2a", 0.4147, 0, 0.7988]}, "method": {"name": "r²SCAN+rVV10 supercell at one k-point, searched from several starting structures in PBEsol, corrected for its size, and set against HSE06's band edges", "program": "VASP 6.6.1, with our DFT code for the band edges and the permittivity, and pydefect 0.10.1 for the correction", "known_error": "Twenty donors' levels were 0.15 eV from measured ones on average, but the seven deeper than 0.1 eV were 0.4 off and the worst 1.4; formation energies were 0.5 eV off for Schottky and Frenkel pairs, nearly all in halides, and a like calculation of neutral oxygen vacancies was 0.8 eV off."}, "notes": ["F₂ is taken as no richer than at 1000 K and 1 bar, and all else is at 0 K.", "Only the nearest neighbours are listed, so longer bonds may be left out.", "The remaining notes are on the crystal's structure and ground state.", "The ground state's two gaps alone don't show whether spin–orbit coupling has inverted the bands.", "Without spin–orbit coupling, the gap in r²SCAN+rVV10 of a compound of Pb, Bi or Po can be far wider than the real one, as it is in PbTe and Bi₂Te₃.", "With spin–orbit coupling a gap in r²SCAN+rVV10 is usually too narrow, unless the bands are inverted, so it needn't be nearer the real one than the gap without."], "caution": "Some of these results are doubtful; see the notes after them.", "values": {"host_band_gap_eV": 0.52, "stable_charges": [1, -3], "further_charges_may_be_stable": true, "transition_levels": [{"charges": "+1/-3", "above_valence_band_eV": 0.38, "below_conduction_band_eV": 0.14}], "formation_energy_with_fermi_level_at_valence_band_top_eV": {"+1": 1.12, "0": 1.56, "-1": 1.92, "-3": 2.65}, "formation_energy_with_fermi_level_in_mid_gap_eV": 1.38, "growth_for_these_energies": {"favours_the_defect": "most", "chemical_potentials_from_elements_at_0_K_eV": {"F": -3.44, "Te": -0.22}, "in_equilibrium_with": ["elemental Sb", "solid BiF₃ from the Materials Project", "solid Sb₈Te₉"]}}, "structure": {"cell": {"a": 20.88, "b": 4.313, "c": 7.473, "beta": 96.87}, "sites": [["Bi", "2a", 0, 0, 0], ["Sb", "2a", 0.1931, 0, 0.3981], ["Sb", "2a", 0.4961, 0, 0.5022], ["Sb", "2a", 0.6881, 0, 0.8981], ["Te", "2a", 0.095, 0, 0.6962], ["Te", "2a", 0.2715, 0, 0.0896], ["Te", "2a", 0.4147, 0, 0.7988], ["Te", "2a", 0.5965, 0, 0.2028], ["Te", "2a", 0.7718, 0, 0.5937], ["Te", "2a", 0.9153, 0, 0.3132]], "relaxed_in": "r²SCAN+rVV10", "starting_structure": "a calculated one from the Alexandria database"}, "ground_state": {"method": "r²SCAN+rVV10", "program": "our DFT code", "energy_above_hull_meV_per_atom": 0, "magnetic_order": "none"}, "notes_on_the_results": {"notes": ["Charges from +1 to −3 were calculated, in a supercell of 50 atoms whose images lie 11.4 Å apart. There, at one mean-value k-point, away from Γ, VASP relaxed 21 defect structures with PBEsol, and then, with r²SCAN+rVV10, the best at each charge that the defect held. A relaxation stops, often at its first step in the second functional, once it is predicted to gain under 4 meV more in the first or 8 meV in the second, and that gain is counted. One that runs out of steps may have up to 50 meV left. The size correction (after Kumagai and Oba) uses a static permittivity of 24 to 196 by axis, from our DFT code's perturbation theory with r²SCAN. That functional gives this crystal a direct gap of only 0.38 eV, so the permittivity is a rough one, from a coarse k-mesh that avoids the points of high symmetry. Of three sites it is on the one that is lowest at a charge of +1, by 0.08 and 0.11 eV in PBEsol. Its other charges were started only there, and on another site its levels may differ. Of the six sites that Te has, only three were calculated.", "Aligned by the mean electrostatic potential, HSE06's valence-band top lies 0.12 eV below r²SCAN+rVV10's, and its conduction-band bottom 0.04 eV above r²SCAN+rVV10's, whose gap is 0.35 eV with the supercell's settings. These values leave out spin–orbit coupling, which narrows the ground state's gap by 0.29 eV. Unless it is said below, a deep level stays put while those edges move, so its depth changes by that edge's shift.", "The level (+1/−3) is where those two charges cross, but the charge −2 may be stable between them, since its hole might trap itself in so polar a crystal, and no distortion that would trap it was calculated. Whatever that state's energy, the charges −1 and −3 cross 0.36 eV above the valence-band top and 0.15 eV below the conduction-band bottom. The charge of +1 may not be stable at all, since the state at a charge of −2 may lie lower.", "At a charge of +1, it has 2 Bi at 2.41 to 2.51 Å and 1 Sb at 2.82 Å, where Te had 1 Sb at 2.95 Å and 2 Bi at 3.07 Å, and lies 1.2 Å off the site. At a charge of −3, it has 1 Bi at 2.13 Å, where Te had 1 Sb at 2.95 Å and 2 Bi at 3.07 Å (of which 1 Bi is now 3.92 Å away and 1 Sb is now 3.41 Å away), and lies 1.4 Å off the site, and one Bi atom has moved 2.3 Å towards the defect's site.", "At a charge of −1 it or the atoms near it can rearrange, but the best such structure that was found misses being stable by 0.03 eV where it comes nearest: it has 1 Sb at 2.03 Å and 2 Bi at 3.00 to 3.03 Å, where Te had 1 Sb at 2.95 Å and 2 Bi at 3.07 Å, and lies 1.1 Å off the site.", "These further numbers aren't settled. By r²SCAN+rVV10's own states, at +1, 0, −1, −2 and −3, (−2/−3) lies 0.02 eV inside the valence band, and (+1/−3) lies 0.14 eV below the conduction-band bottom. A carrier in a wide orbital is counted from its band edge there, and moves with it from r²SCAN to HSE06. The energy of so spread an electron depends on the cell. At its one k-point, the perfect crystal's lowest empty level lies 0.40 eV above the conduction-band bottom."]}, "run_times": {"this_property": ["Our DFT code, r²SCAN single point, 2 runs (10 atoms): 8 s (36 k-points) and 26 s (135 k-points) on 4 vCPUs (AMD EPYC).", "Our DFT code, r²SCAN single point with band energies (10 atoms, 80 k-points, bands at 130 k-points): 25 s on 16 vCPUs (AMD EPYC).", "Our DFT code, r²SCAN single point with band energies, 3 runs (10 atoms): from 19 s (64 k-points, bands at 4 k-points) to 23 s (80 k-points, bands at 5 k-points) on 4 vCPUs (AMD EPYC), summing to 63 s.", "Our DFT code, HSE06 single point with band energies (10 atoms, 64 k-points, bands at 6 k-points): 6.8 min on 16 vCPUs (AMD EPYC).", "Our DFT code, r²SCAN DFPT permittivity and Born charges with their ground state (10 atoms, 25 k-points): 2.1 min on 16 vCPUs (AMD EPYC).", "Our DFT code, r²SCAN DFPT Γ-point phonons with their ground state (10 atoms, 25 k-points): 9.8 min on 16 vCPUs (AMD EPYC).", "pydefect, finite-size charge corrections, 22 runs: 2 to 4 s each on 4 vCPUs (Intel Xeon), summing to 62 s.", "Its runs, timed or not, include those on the perfect crystal, and any on an element, but not those behind its hull of competing phases."]}}